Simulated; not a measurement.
{"formula": "Zr2Ru5GeSi2", "space_group": "P4/mbm", "property": "electric field gradients and quadrupole couplings", "method": {"name": "r²SCAN", "program": "dft", "known_error": "In our tests on 74 crystals, 83 quadrupole couplings of various elements lay typically 10% from the measured ones, and within 25% four times in five, though small ones can be far off."}, "notes": ["The gradients are for atoms at rest. Vzz is the tensor's principal value of largest size. A coupling is the size of eQVzz/h, for the isotope's tabulated quadrupole moment Q (Stone, IAEA, INDC(NDS)-0833, 2021). A site's number counts its element's sites in the structure's order."], "caution": "Some of these results are doubtful; see the notes after them.", "structure": {"cell": {"a": 9.72, "c": 3.162}, "sites": [["Zr", "4g", 0.1727, 0.6727, 0], ["Ru", "2c", 0, 0.5, 0.5], ["Ru", "8j", 0.067, 0.2046, 0.5], ["Ge", "2a", 0, 0, 0], ["Si", "4g", 0.3719, 0.8719, 0]], "relaxed_in": "r²SCAN", "starting_structure": "a calculated one from the Alexandria database"}, "values": {"sites": {"Zr": {"Vzz_1e21_V_per_m2": 6.09, "asymmetry": 0.71, "isotope": "91Zr", "quadrupole_coupling_size_MHz": 25.9, "highest_NQR_line_MHz": 7.2}, "Ru1": {"Vzz_1e21_V_per_m2": 10.1, "asymmetry": 0.3, "isotope": "101Ru", "quadrupole_coupling_size_MHz": 113, "highest_NQR_line_MHz": 33.2}, "Ru2": {"Vzz_1e21_V_per_m2": -6.62, "asymmetry": 0.84, "isotope": "101Ru", "quadrupole_coupling_size_MHz": 73.7, "highest_NQR_line_MHz": 20.0}, "Ge": {"Vzz_1e21_V_per_m2": 7.16, "asymmetry": 0.0, "Vzz_axis": "along c", "isotope": "73Ge", "quadrupole_coupling_size_MHz": 33.9, "highest_NQR_line_MHz": 5.66}, "Si": {"Vzz_1e21_V_per_m2": 0.59, "asymmetry": 0.29}}}, "ground_state": {"method": "r²SCAN", "program": "dft", "energy_above_hull_meV_per_atom": 11, "magnetic_order": "none"}, "notes_on_the_results": {"notes": ["By Löwdin's projections, Ge's p orbital along the axis of Vzz holds 0.82 electrons, and the two across it 1.01 each on average. These counts move charge from anions to cations, so they compare only between sites with like neighbours, and to about 0.03 electron. In our tests an imbalance of under 0.2 electron followed the gradient poorly.", "At Zr, Ru1, Ru2 and Si, a coarser mesh of k-points may change the gradient by up to a quarter, or by 0.04 × 10²¹ V/m² where it is small.", "Where the asymmetry is near 1, Vzz's sign and axis say little."]}, "run_times": {"this_property": ["r²SCAN single point with electric field gradients, 2 runs (20 atoms): 8 s (288 k-points) and 28 s (640 k-points) on 16 vCPUs.", "r²SCAN single point (20 atoms, 288 k-points): 10 s on 16 vCPUs (AMD EPYC).", "Together these used 12 vCPU-minutes."]}}